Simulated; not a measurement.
{"formula": "CaLa2YRh", "space_group": "P4/mmm", "property": "orbital make-up of the electronic states", "method": {"name": "r²SCAN, with Löwdin's projections of the states", "program": "our DFT code", "known_error": "In our tests on 61 crystals, our DFT code and VASP agreed within 0.05 eV on a centre and 1 point on a share nine times in ten, but another choice of orbitals often changes a share by 10 to 60% of itself, and typically moves a centre by 0.1 eV, or by 0.3 for an early metal's d and 0.7 for a metal's p."}, "notes": ["Our DFT code projects the states on free atoms' orbitals, made orthogonal by Löwdin's method, and our own script averages over energy, so counts and shares are approximate.", "A shell's centre is the mean energy of the middle 80% of its filled states, over all its element's atoms, and its marks are the means around their 10% and 90% points. Its count includes its share of the bonds, so a formally empty shell has one too.", "Energies are from the Fermi level, and states are counted down to −12 eV, or −17 for La 5d and Y 4d. A shell may have gaps between its marks, so its centre is a mean and needn't be a level. Weight in a distant band can pull a mark far out, and the centre too.", "Densities of states are of both spins, and are converged to about 5%, except beside narrow peaks and in dips. Those at the Fermi level are averaged over about 0.1 eV, so beside a steep edge they take in its tail.", "The rest of the states lies in shells that aren't named, such as most elements' outer s, or in no orbital, as between the atoms. Most metals' empty p shells aren't projected on, so their neighbours' counts and shares take in part of that weight.", "The empty d shell of Ca is projected on for the shares, and not for the counts.", "The d shells of Ca, La and Y are wide enough to take in part of the neighbours' states, so their weight in the filled states and at the Fermi level can be too high.", "The f shell of La is empty in the free atom, so its count is mixed in from other states, and its weight in the filled states and at the Fermi level depends much on the projection."], "values": {"filled_shells": {"La 5d": {"electrons_per_atom": 2.3, "centre_eV": -1.57, "lower_mark_eV": -3.5, "upper_mark_eV": -0.2}, "La 4f": {"electrons_per_atom": 0.2, "centre_eV": -1.85, "lower_mark_eV": -3.3, "upper_mark_eV": -0.1}, "Y 4d": {"electrons_per_atom": 1.7, "centre_eV": -1.44, "lower_mark_eV": -3.4, "upper_mark_eV": -0.2}, "Rh 4d": {"electrons_per_atom": 8.3, "centre_eV": -3.2, "lower_mark_eV": -3.6, "upper_mark_eV": -2.4}}, "states_at_the_fermi_level_per_eV_per_atom": 1.34, "mean_states_per_eV_per_atom_in_ranges_from_the_fermi_level": {"−1.5 to 0 eV": 0.79, "−0.3 to 0 eV": 0.9, "0 to 0.3 eV": 1.72, "0 to 1.5 eV": 1.55}, "shares_at_the_fermi_level_percent": {"La 5d": 49, "Y 4d": 20, "Ca 3d": 11, "La 4f": 5, "Rh 4d": 3, "the rest": 14}, "states_at_the_fermi_level_per_eV_per_atom_of_its_element": {"Ca 3d": 0.72, "La 5d": 1.64, "La 4f": 0.15, "Y 4d": 1.31, "Rh 4d": 0.18}}, "structure": {"cell": {"a": 5.621, "c": 5.67}, "sites": [["Ca", "1a", 0, 0, 0], ["La", "2e", 0, 0.5, 0.5], ["Y", "1c", 0.5, 0.5, 0], ["Rh", "1d", 0.5, 0.5, 0.5]], "relaxed_in": "r²SCAN", "starting_structure": "a calculated one from the Alexandria database"}, "ground_state": {"method": "r²SCAN", "program": "our DFT code", "energy_above_hull_meV_per_atom": 86, "magnetic_order": "none"}, "notes_on_the_results": {"notes": ["Within 1.5 eV of the Fermi level the density of states, per eV and atom and averaged over about 0.1 eV, is highest (1.90) at +0.25 eV. Within 1.5 eV of the Fermi level it is lowest (0.35) at the lower end of that range."]}, "run_times": {"this_property": ["Our DFT code, r²SCAN single point with density of states, 2 runs (5 atoms, 294 k-points, 12×12×12 k-mesh for the density of states): 66 to 79 s each on 4 vCPUs (Intel Xeon).", "Of these, the runs added for the analysis of the shells (methods run: r²SCAN) used 4.4 vCPU-minutes.", "Of these, the runs added for the analysis of the Fermi level (methods run: r²SCAN) used 5.3 vCPU-minutes.", "A calculation may also rest on runs that weren't added for it."]}}